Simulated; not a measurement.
{"formula": "CdZnS2", "space_group": "Pna2_1", "property": "point defect", "of": {"defect": "Cd on Zn's site"}, "method": {"name": "r²SCAN supercell at one k-point, searched from several starting structures in PBEsol, corrected for its size, and set against HSE06's band edges", "program": "VASP 6.6.1, with our DFT code for the band edges and the permittivity, and pydefect 0.10.1 for the correction"}, "notes": ["Charges from +2 to −2 were calculated, in a supercell of 48 atoms whose images lie 9.5 Å apart. There, at one mean-value k-point, away from Γ, VASP relaxed 16 defect structures with PBEsol, and then, with r²SCAN, the best at each charge that the defect held. A relaxation stops, often at its first step in the second functional, once it is predicted to gain under 4 meV more in the first or 8 meV in the second, and that gain is counted. One that runs out of steps may have up to 50 meV left. The size correction (after Kumagai and Oba) uses a static permittivity of 8.6 to 9.2 by axis.", "An electron that might trap itself beside it wasn't sought. Only the nearest neighbours are listed, so longer bonds may be left out. HSE06 often makes so wide a gap too narrow, by a few tenths of an eV or, in the widest, by over 2 eV, so levels may lie further from one edge or both than is given, and one just inside the true gap may be missed. The edges' error also passes into the formation energies of charged states, and of those with a shallow or localised carrier.", "The remaining notes are on the crystal's structure and ground state.", "The gap in r²SCAN is typically 20 to 30% too narrow, by our tests."], "caution": "Some of these results are doubtful; see the notes after them.", "structure": {"cell": {"a": 6.866, "b": 7.988, "c": 6.5}, "sites": [["Cd", "4a", 0.0876, 0.1235, 0], ["Zn", "4a", 0.0781, 0.6261, -0.0003], ["S", "4a", 0.0678, 0.6115, 0.6402], ["S", "4a", 0.097, 0.1386, 0.6083]], "relaxed_in": "r²SCAN", "starting_structure": "a calculated one from the Alexandria database"}, "values": {"host_band_gap_eV": 2.69, "stable_charges": [0], "transition_levels": [], "formation_energy_with_fermi_level_at_valence_band_top_eV": {"0": 0.13}, "formation_energy_with_fermi_level_in_mid_gap_eV": 0.13, "growth_for_these_energies": {"favours_the_defect": "most", "chemical_potentials_from_elements_at_0_K_eV": {"Cd": 0.0, "Zn": -0.34}, "in_equilibrium_with": ["the phases into which the crystal would decompose, in its place", "solid CdS from the Materials Project", "solid ZnS from the Materials Project"]}}, "ground_state": {"method": "r²SCAN", "program": "our DFT code", "energy_above_hull_meV_per_atom": 6, "magnetic_order": "none"}, "notes_on_the_results": {"notes": ["Aligned by the mean electrostatic potential, HSE06's valence-band top lies 0.42 eV below r²SCAN's, and its conduction-band bottom 0.19 eV above r²SCAN's, whose gap is 2.07 eV with the supercell's settings. Unless it is said below, a deep level stays put while those edges move, so its depth changes by that edge's shift.", "The defect is neutral at every Fermi level, with no level in the gap.", "At a charge of 0, it has 4 S at 2.50 Å, where Zn had 4 S at 2.34 Å.", "These energies put the crystal 6 meV per atom above its competing phases of other formulas, which is within the functional's error, so it is taken as level with them, which narrows the chemical potentials' range or fixes them.", "With the Fermi level at the valence-band top, the formation energy is 1.28 eV at a charge of +2. By these runs that charge is never stable, and in a larger cell the defect may not keep it."], "on_the_method": {"known_error": "This sort of defect wasn't checked systematically, but donors' levels deeper than 0.1 eV were 0.4 eV from measured ones on average, and anion vacancies' 0.6 eV; formation energies were 0.5 eV off for Schottky and Frenkel pairs, nearly all in halides, and a like calculation of neutral oxygen vacancies was 0.8 eV off."}}, "run_times": {"this_property": ["Our DFT code, r²SCAN single point (16 atoms, 36 k-points): 22 s on 4 vCPUs (AMD EPYC).", "Our DFT code, HSE06 single point (16 atoms, 36 k-points): 91 s on 16 vCPUs (AMD EPYC).", "Our DFT code, r²SCAN single point with band energies (16 atoms, 54 k-points, bands at 4 k-points): 28 s on 4 vCPUs (AMD EPYC).", "Our DFT code, r²SCAN DFPT Γ-point phonons, permittivity and Born charges with their ground state (16 atoms, 48 k-points, 150-point k-mesh for the density and further k-points of its own for the field's response): 2.8 min on 16 vCPUs (AMD EPYC).", "pydefect, finite-size charge corrections, 15 runs: 2 to 3 s each on 4 vCPUs (AMD EPYC), summing to 34 s.", "Its runs, timed or not, include those on the perfect crystal, and any on an element, but not those behind its hull of competing phases."]}}